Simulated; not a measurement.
{"material": "amorphous SiO₂/largely crystalline HfO₂ with an oxide layer of 75% V and 25% Dy", "family": "dipole layers between amorphous silica and largely crystalline hafnia", "design": {"dopant": "V", "codopant": "Dy", "share": 25}, "added_cations_1e14_per_cm2": {"Dy": 1.81, "V": 5.44}, "method": "Learned potentials made this structure. NEP89 quenched the two films, and PET-MAD relaxed them, and then, with every mass set to 25 u, melted the middle of the stack at 5000 K, held it at 3200 K for 4.5 ps, cooled it to 1400 K in 9 ps and then to 100 K, and relaxed it. r²SCAN in our DFT code at 500 eV (PAW, Γ point, dipole correction) then relaxed it for up to 12 steps, towards 0.12 eV/Å. Atoms tagged 0 stayed where the potentials put them, and those tagged 2 moved as one body. The undoped stacks' and crystalline oxides' values were calculated beforehand in our DFT code, with the same PAW files. A threshold shift is the vacuum step of a blank, which is the same stack with a layer of HfO₂, less this stack's. The learned potential is poor for open 4f shells, so it melted Y in place of Dy, and only the DFT relaxation tells the two apart. There Dy is trivalent, with its 4f electrons held in the core, so their levels are left out of the gap.", "check_against_measurements": "This method missed its check: for six elements, differences between mean shifts were 0.32 V off, where 0.25 was allowed and predicting no change gives 0.44. That supports a large change's direction, and not its size. The other quantities are unchecked. Measured with Dy alone, in other stacks: about −0.25 V from a 1 nm cap, of which an unknown share reached the interface (Van Elshocht et al., Journal of Vacuum Science and Technology B 27, 209, 2009). No measured shift was compared for V.", "limits": "There is no silicon channel, gate metal or fixed charge, and the layer was put at the interface by hand. The potentials have no explicit long-range electrostatics. PET-MAD's energies favour large dipoles more than r²SCAN's do, so it probably exaggerates differences between layers. The slab's free faces can set its gap. The melt's height is fixed by an assumed volume for each oxide, which the added thickness mostly repeats.", "note": "This is one small glass. Its step scatters from glass to glass by 0.6 to 1.2 V, depending on the layer, so only the mean of many is a prediction. A state's shares are as our DFT code divides it among the atoms, and another division would give other shares.", "caution": "Some of these results are doubtful; see the notes after them.", "zero_of_the_shifts": "The blank only adds HfO₂ to HfO₂, which should shift nothing, yet its vacuum step lies 0.26 ± 0.05 V from that of the stack with no layer, for an unknown cause. So the zero of these shifts is unsure by about that much, and those from the blank were mostly more negative than the measured ones. This layer's mean shift is negative from the blank and positive from the stack with no layer, so the calculation doesn't show which way it moves a threshold.", "threshold_shift_of_all_cells_V": {"mean": -0.246, "standard_error": 0.07, "cells": 124, "mean_from_the_stack_with_no_layer": 0.017}, "r2SCAN": {"vacuum_step_hafnia_less_silica_eV": -1.262, "slab_gap_eV": 2.241, "highest_filled_state_shares": {"O": 0.96, "Si": 0.0, "Hf": 0.04, "V": 0.0, "Dy": 0.0}, "lowest_empty_state_shares": {"O": 0.27, "Si": 0.0, "Hf": 0.03, "V": 0.7, "Dy": 0.0}, "threshold_shift_V": 0.528, "largest_force_left_eV_per_angstrom": 0.092, "dopants": {"Dy": {"effective_coordination_number": 6.2, "oxygen_bond_angstrom": 2.334, "share_of_its_oxygens_on_Si": 0.36, "share_of_its_oxygens_on_Hf": 0.73}, "V": {"effective_coordination_number": 3.84, "oxygen_bond_angstrom": 1.723, "share_of_its_oxygens_on_Si": 0.4, "share_of_its_oxygens_on_Hf": 0.44}}, "Si_O_Si_bridges": 40, "oxygens_on_one_Si": 16, "O_O_bonds": 0}, "structure_from_the_learned_potentials": {"cell_angstrom": [10.5, 10.5, 30.0], "elements": "O O Si O O O O O O O Si O O O Si Si O O Si Si O O Si Si O O Si O Si Si O Si Si Si Si Si O Si Si O Si O Si O O O O O Si O O O O O O Si O O O O O O O Si O O Si O O O O O O Hf Hf Hf O O O Hf O O O O O Hf O O O Hf Hf Hf O O O Hf O O O O O Hf O O O O O O O Hf O O O O Hf O Hf O O Hf Hf O O O Hf O O O O O Hf O Hf Hf Hf Hf O Hf O O O Hf O Hf V O V O O V O O O O O O O O V O Dy O V O V O O O O Dy", "tags": "10100010110100101111011010000011100011111111101011110000100000100001011122112221211122111112122221211212212122121111121221112222222111121112222111111111111111111111111111", "positions_angstrom": [[9.05, 8.728, 10.297], [10.096, 2.97, 6.286], [0.036, 9.12, 10.97], [10.276, 7.886, 8.41], [8.275, 9.634, 7.766], [0.673, 5.413, 7.528], [8.302, 5.03, 10.469], [6.567, 9.819, 5.621], [1.586, 6.262, 9.872], [2.352, 7.73, 16.942], [7.968, 6.648, 6.635], [5.852, 6.57, 13.311], [10.433, 0.871, 7.831], [6.603, 4.826, 8.627], [7.375, 6.579, 13.916], [10.237, 1.318, 6.276], [2.934, 4.142, 13.739], [4.184, 4.956, 16.05], [7.095, 2.401, 11.535], [2.548, 7.329, 10.692], [8.426, 7.992, 5.78], [6.243, 9.711, 9.596], [2.9, 5.071, 15.069], [3.906, 7.888, 8.185], [3.566, 6.712, 11.809], [9.047, 0.356, 5.652], [1.273, 0.52, 8.662], [5.052, 3.951, 6.806], [8.095, 9.594, 6.153], [8.754, 8.41, 8.718], [6.171, 3.695, 11.098], [5.16, 7.075, 11.931], [3.446, 1.897, 10.12], [2.573, 0.771, 6.122], [4.541, 2.48, 7.257], [5.128, 10.182, 6.286], [1.363, 8.224, 11.321], [3.341, 7.903, 15.667], [9.656, 8.52, 13.803], [9.26, 7.879, 17.277], [6.7, 4.997, 10.235], [5.348, 8.7, 11.95], [3.628, 2.756, 13.214], [3.536, 2.687, 11.565], [3.927, 0.374, 10.459], [2.347, 10.496, 7.558], [0.048, 7.366, 14.463], [4.578, 6.407, 8.036], [9.178, 3.67, 10.225], [10.164, 3.71, 11.534], [5.962, 6.339, 10.723], [8.244, 2.336, 10.38], [7.896, 7.128, 8.204], [5.435, 1.147, 6.968], [3.135, 2.264, 6.46], [9.962, 4.317, 7.249], [6.28, 1.016, 11.663], [4.354, 2.448, 8.863], [2.32, 7.533, 7.947], [6.473, 6.124, 6.278], [8.878, 5.3, 6.525], [1.109, 0.936, 5.441], [3.697, 8.186, 9.79], [0.96, 6.769, 8.422], [9.624, 3.639, 8.695], [4.681, 8.892, 7.172], [5.628, 5.337, 7.429], [1.956, 1.788, 9.464], [3.78, 10.468, 5.362], [10.075, 9.413, 12.502], [2.961, 1.417, 13.862], [0.708, 10.153, 9.912], [5.683, 5.749, 22.627], [6.938, 2.247, 24.208], [8.414, 0.671, 19.376], [5.496, 9.703, 17.114], [8.406, 5.751, 22.814], [5.683, 2.248, 22.626], [5.646, 0.498, 24.583], [5.853, 5.803, 16.806], [5.644, 7.504, 24.583], [9.766, 0.626, 20.961], [3.665, 2.411, 16.206], [1.521, 5.997, 18.603], [0.391, 4.0, 24.575], [9.522, 7.5, 23.101], [6.989, 7.649, 20.572], [1.74, 7.438, 20.704], [7.399, 4.698, 20.52], [3.085, 0.504, 19.155], [5.642, 2.234, 20.469], [6.94, 9.246, 24.208], [4.365, 2.183, 18.958], [3.158, 2.25, 22.822], [5.686, 9.245, 22.625], [9.52, 4.0, 23.1], [0.392, 0.499, 24.576], [4.287, 5.813, 18.739], [8.408, 9.249, 22.814], [4.809, 4.06, 20.945], [3.64, 0.111, 17.125], [4.27, 7.502, 23.113], [4.43, 0.459, 20.886], [8.087, 7.498, 24.631], [2.832, 4.0, 24.635], [4.432, 7.486, 20.894], [5.644, 4.002, 24.583], [1.831, 9.281, 18.97], [8.085, 4.0, 24.627], [1.682, 9.248, 24.208], [9.792, 3.975, 21.006], [0.39, 7.499, 24.576], [1.689, 4.754, 16.108], [9.72, 7.232, 20.873], [5.637, 5.891, 20.352], [5.134, 2.804, 13.959], [0.727, 2.24, 20.436], [0.434, 5.744, 22.619], [6.256, 3.736, 16.625], [1.684, 5.747, 24.207], [6.939, 5.75, 24.208], [7.286, 2.575, 19.294], [1.787, 1.98, 18.675], [5.881, 1.03, 16.117], [9.521, 0.5, 23.102], [3.155, 9.252, 22.822], [2.831, 0.5, 24.638], [3.156, 5.751, 22.821], [0.43, 2.248, 22.62], [8.087, 0.498, 24.63], [4.272, 0.5, 23.114], [6.96, 0.513, 20.795], [8.484, 7.381, 19.247], [0.562, 9.282, 20.527], [5.804, 9.311, 20.48], [4.272, 4.002, 23.111], [9.323, 9.25, 19.466], [2.945, 7.511, 19.063], [1.351, 0.64, 15.876], [0.432, 9.245, 22.62], [8.404, 2.249, 22.814], [1.684, 2.249, 24.207], [2.83, 7.5, 24.636], [0.659, 5.694, 20.429], [9.188, 3.921, 13.056], [10.082, 3.691, 14.33], [5.305, 2.587, 15.748], [1.784, 4.003, 20.344], [4.859, 7.776, 16.368], [2.855, 0.576, 15.478], [3.277, 9.349, 14.937], [8.279, 5.406, 13.238], [7.15, 9.163, 16.016], [4.442, 9.101, 18.904], [8.136, 7.96, 13.548], [2.917, 6.677, 14.669], [6.82, 9.778, 18.64], [1.76, 0.504, 20.779], [8.621, 3.935, 19.649], [9.584, 9.672, 14.999], [2.849, 3.896, 18.164], [9.408, 5.384, 18.903], [5.461, 10.12, 10.904], [7.918, 2.683, 12.927], [8.742, 9.416, 16.466], [9.643, 2.426, 19.117], [8.899, 0.321, 17.351], [6.821, 6.286, 18.484], [7.219, 6.258, 15.486], [0.513, 6.583, 16.426]]}, "structure_after_r2SCAN": {"cell_angstrom": [10.5, 10.5, 30.0], "elements": "O O Si O O O O O O O Si O O O Si Si O O Si Si O O Si Si O O Si O Si Si O Si Si Si Si Si O Si Si O Si O Si O O O O O Si O O O O O O Si O O O O O O O Si O O Si O O O O O O Hf Hf Hf O O O Hf O O O O O Hf O O O Hf Hf Hf O O O Hf O O O O O Hf O O O O O O O Hf O O O O Hf O Hf O O Hf Hf O O O Hf O O O O O Hf O Hf Hf Hf Hf O Hf O O O Hf O Hf V O V O O V O O O O O O O O V O Dy O V O V O O O O Dy", "tags": "10100010110100101111011010000011100011111111101011110000100000100001011122112221211122111112122221211212212122121111121221112222222111121112222111111111111111111111111111", "positions_angstrom": [[9.034, 8.744, 10.282], [10.096, 2.97, 6.286], [0.024, 9.162, 10.932], [10.276, 7.886, 8.41], [8.275, 9.634, 7.766], [0.673, 5.413, 7.528], [8.289, 5.093, 10.477], [6.567, 9.819, 5.621], [1.573, 6.269, 9.872], [1.858, 8.215, 16.574], [7.968, 6.648, 6.635], [5.83, 6.586, 13.168], [10.433, 0.871, 7.831], [6.603, 4.826, 8.627], [7.327, 6.759, 13.81], [10.237, 1.318, 6.276], [2.499, 4.605, 13.44], [3.703, 5.442, 15.742], [6.985, 2.54, 11.543], [2.507, 7.364, 10.677], [8.426, 7.992, 5.78], [6.068, 9.987, 9.588], [2.439, 5.592, 14.732], [3.906, 7.888, 8.185], [3.574, 6.732, 11.728], [9.047, 0.356, 5.652], [1.273, 0.52, 8.662], [5.052, 3.951, 6.806], [8.095, 9.594, 6.153], [8.754, 8.41, 8.718], [6.09, 3.844, 11.097], [5.144, 7.168, 11.822], [3.342, 2.045, 10.082], [2.573, 0.771, 6.122], [4.541, 2.48, 7.257], [5.128, 10.182, 6.286], [1.298, 8.216, 11.338], [2.823, 8.396, 15.285], [9.417, 8.882, 13.631], [8.701, 8.515, 16.89], [6.686, 5.096, 10.216], [5.28, 8.797, 11.903], [3.254, 3.227, 12.99], [3.337, 3.061, 11.36], [3.79, 0.564, 10.626], [2.347, 10.496, 7.558], [-0.17, 7.84, 14.393], [4.578, 6.407, 8.036], [9.129, 3.705, 10.218], [10.089, 3.714, 11.549], [5.988, 6.496, 10.603], [8.123, 2.424, 10.378], [7.896, 7.128, 8.204], [5.435, 1.147, 6.968], [3.135, 2.264, 6.46], [9.962, 4.317, 7.249], [6.17, 1.162, 11.731], [4.354, 2.448, 8.863], [2.32, 7.533, 7.947], [6.473, 6.124, 6.278], [8.878, 5.3, 6.525], [1.109, 0.936, 5.441], [3.648, 8.249, 9.773], [0.96, 6.769, 8.422], [9.624, 3.639, 8.695], [4.681, 8.892, 7.172], [5.628, 5.337, 7.429], [1.885, 1.854, 9.392], [3.78, 10.468, 5.362], [10.03, 9.684, 12.366], [2.494, 1.916, 13.572], [0.757, 10.128, 9.878], [5.106, 6.39, 22.194], [6.361, 2.888, 23.776], [7.937, 1.325, 18.9], [5.016, 10.181, 16.717], [7.829, 6.392, 22.381], [5.107, 2.889, 22.194], [5.069, 1.139, 24.151], [5.384, 6.353, 16.454], [5.067, 8.145, 24.15], [9.205, 1.311, 20.529], [3.16, 2.922, 15.896], [1.038, 6.574, 18.27], [-0.186, 4.641, 24.142], [8.946, 8.14, 22.669], [6.433, 8.236, 20.294], [1.182, 8.068, 20.304], [6.853, 5.293, 20.1], [2.565, 1.134, 18.748], [5.116, 2.865, 20.037], [6.363, 9.887, 23.776], [3.87, 2.799, 18.53], [2.582, 2.891, 22.39], [5.11, 9.886, 22.192], [8.944, 4.64, 22.668], [-0.185, 1.14, 24.143], [3.766, 6.411, 18.35], [7.831, 9.89, 22.382], [4.249, 4.678, 20.519], [3.155, 0.615, 16.749], [3.693, 8.143, 22.68], [3.892, 1.092, 20.473], [7.511, 8.139, 24.199], [2.256, 4.641, 24.202], [3.859, 8.102, 20.47], [5.068, 4.643, 24.151], [1.362, 9.893, 18.568], [7.508, 4.64, 24.194], [1.106, 9.889, 23.776], [9.217, 4.605, 20.569], [-0.186, 8.14, 24.143], [1.213, 5.318, 15.768], [9.146, 7.91, 20.429], [5.1, 6.498, 19.965], [4.73, 3.278, 13.763], [0.191, 2.887, 20.014], [-0.143, 6.384, 22.186], [5.772, 4.303, 16.412], [1.107, 6.388, 23.774], [6.363, 6.39, 23.775], [6.788, 3.202, 18.874], [1.286, 2.619, 18.28], [5.432, 1.589, 15.954], [8.944, 1.141, 22.67], [2.579, 9.893, 22.39], [2.255, 1.141, 24.205], [2.58, 6.392, 22.388], [-0.146, 2.888, 22.188], [7.51, 1.139, 24.197], [3.695, 1.141, 22.681], [6.398, 1.103, 20.197], [7.847, 8.157, 18.845], [0.068, 9.912, 20.109], [5.274, 9.888, 20.075], [3.696, 4.643, 22.679], [8.898, 9.945, 19.009], [2.443, 8.115, 18.691], [0.83, 1.114, 15.547], [-0.144, 9.886, 22.188], [7.827, 2.89, 22.382], [1.108, 2.89, 23.774], [2.254, 8.141, 24.203], [0.072, 6.338, 20.038], [9.134, 3.996, 13.076], [9.992, 3.581, 14.316], [4.82, 3.126, 15.556], [1.217, 4.644, 19.979], [4.368, 8.289, 15.97], [2.337, 1.059, 15.15], [2.763, 9.851, 14.573], [8.349, 5.561, 13.393], [6.597, 9.721, 15.497], [3.963, 9.704, 18.513], [7.992, 8.146, 13.283], [2.555, 7.163, 14.265], [6.446, 9.964, 18.213], [1.222, 1.141, 20.361], [8.078, 4.58, 19.189], [9.103, 10.147, 14.643], [2.362, 4.53, 17.782], [8.868, 6.047, 18.452], [5.34, 10.291, 10.952], [7.79, 2.854, 12.934], [8.161, 10.001, 16.059], [9.135, 3.102, 18.641], [8.259, 0.966, 16.878], [6.259, 6.921, 18.142], [7.023, 6.692, 15.394], [-0.073, 7.015, 16.333]]}, "notes_on_the_results": {"known_limit": "Where our DFT code holds a lanthanide's 4f shell in the core, it uses pslibrary's PAW files with an added f projector. That projector was set by agreement with VASP, so a repeat in VASP isn't wholly independent. "}, "run_times": ["melt and quench of 2 cells with the learned potential PET-MAD, 64 runs (170 atoms): 2,067 to 5,485 s each on 4 vCPUs (AMD EPYC, Intel Xeon).", "r²SCAN relaxation in our DFT code, 127 runs (170 atoms): 118 to 1,572 s each on 16 vCPUs (AMD EPYC, Intel Xeon).", "HSE06 single point in our DFT code, 4 runs (170 atoms): 917 to 1,765 s each on 16 vCPUs (AMD EPYC, Intel Xeon)."]}